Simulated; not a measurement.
{"formula": "RhPSe", "space_group": "P2_13", "property": "point defect", "of": {"defect": "F on Se's site"}, "method": {"name": "HSE06 supercell at one k-point, with the atoms held where r²SCAN left them after a search in PBEsol, and corrected for its size", "program": "VASP 6.6.1, with our DFT code for the band gap and the permittivities, our DFT code for the step to the valence-band top, and pydefect 0.10.1 for the correction", "known_error": "Twenty donors' levels were 0.13 eV from measured ones on average, but the eight deeper than 0.1 eV were 0.3 off and the worst 1.2. Any check of this hybrid's levels against measurement, here or in the notes, used r²SCAN's step from the supercell's highest filled level to the valence-band top. None was repeated with the hybrid's own step, which is used here. That step is calculated in our DFT code, and is taken to be the same in VASP."}, "notes": ["Charges from +1 to −1 were calculated, in a supercell of 48 atoms whose images lie 10.1 Å apart. There, at one mean-value k-point, away from Γ, VASP relaxed eleven defect structures with PBEsol, and then, with r²SCAN, the best at each charge that the defect held. A relaxation stops, often at its first step in the second functional, once it is predicted to gain under 4 meV more in the first or 8 meV in the second, and that gain is counted. One that runs out of steps may have up to 50 meV left. The size correction (after Kumagai and Oba) uses a static permittivity of 20.", "Only the nearest neighbours are listed, so longer bonds may be left out.", "The remaining notes are on the crystal's structure and ground state.", "A real form can lie above another if it is made at high pressure or temperature. DFT can also misrank two forms, as r²SCAN puts rutile above anatase, and hcp Co above bcc.", "The gap in r²SCAN is typically 20 to 30% too narrow, by our tests."], "caution": "Some of these results are doubtful; see the notes after them.", "values": {"host_band_gap_eV": 1.85, "stable_charges": [1, 0], "further_charges_may_be_stable": true, "transition_levels": [{"charges": "+1/0", "above_valence_band_eV": 1.66, "below_conduction_band_eV": 0.19}]}, "structure": {"cell": {"a": 5.826}, "sites": [["Rh", "4a", 0.0138, 0.0138, 0.0138], ["P", "4a", 0.6135, 0.6135, 0.6135], ["Se", "4a", 0.3847, 0.3847, 0.3847]], "relaxed_in": "r²SCAN", "starting_structure": "a calculated one from the Materials Project"}, "ground_state": {"method": "r²SCAN", "program": "our DFT code", "energy_above_hull_meV_per_atom": 20, "magnetic_order": "none"}, "notes_on_the_results": {"notes": ["VASP then ran HSE06 on three of the defect's structures and on the perfect cell, with the atoms held. Those are the states that were stable in r²SCAN or might become so, and the hybrid hasn't tested any other charge. The valence-band top is the perfect cell's highest level, moved by HSE06's own step from its k-point to the true top, and the gap of 1.8 eV is HSE06's by our DFT code. The step from the perfect cell's highest filled level to the valence-band top is 0.36 eV, by two HSE06 runs in our DFT code on r²SCAN's structures: the perfect supercell at its one k-point, and the crystal's own cell on a k-mesh. Having only one k-point shifts that level, usually downwards through the exact exchange, and counting the step from it cancels that error.", "A carrier is widely spread in the hybrid. In so small a cell its exchange with itself and the size correction then make its level too deep, so that isn't settled.", "A charge of −1 isn't counted, since its last carriers are probably the band's own, which only so small a cell holds near the defect.", "As the Fermi level rises through the gap, the defect's charge seems to go from +1 to 0, then −1. (+1/0) lies 1.66 eV above the valence-band top and 0.19 eV below the conduction-band bottom. (0/−1) isn't settled, and came out 1.71 eV above the valence-band top and 0.14 eV below the conduction-band bottom.", "At a charge of +1, it has 1 P at 1.75 Å and 1 Rh at 2.69 Å, where Se had 1 P at 2.31 Å and 3 Rh at 2.51 Å (of which 2 Rh are now 2.73 to 2.76 Å away), and lies 0.5 Å off the site. At a charge of 0, with one unpaired electron and 47% of the atoms' spin on one P, it has 3 Rh at 2.41 to 2.52 Å and 1 P at 2.63 Å, where Se had 1 P at 2.31 Å and 3 Rh at 2.51 Å, and lies 0.3 Å off the site. At a charge of −1, it has 3 Rh at 2.38 to 2.51 Å and 1 P at 2.62 Å, where Se had 1 P at 2.31 Å and 3 Rh at 2.51 Å, and lies 0.4 Å off the site.", "At a charge of −1 a carrier has a wide orbital, which in so small a cell gains up to 0.17 eV too much by exchange with itself, so it may be bound that much less.", "This method has missed carriers that trap themselves on low-spin Co in its oxides, so it may miss one on Rh here, and a level near a band edge may in truth be deeper. At a charge of −1 the extra electrons spread widely from each of the search's usual starting structures that settled in PBEsol, whose conduction band lies too low. So four distorted starting structures were relaxed again at a k-point where that band lies 0.13 eV higher. None gave a settled structure with those electrons localised in the gap. A DX centre isn't ruled out.", "The remaining notes are on the crystal's structure and ground state.", "The crystal lies 20 meV per atom above another structure of this formula, one from Alexandria in space group Pca2_1."]}, "run_times": {"this_property": ["Our DFT code, r²SCAN single point (12 atoms, 54 k-points): 7 s on 4 vCPUs (AMD EPYC).", "Our DFT code, HSE06 single point with band energies (12 atoms, 5×5×5 k-mesh, bands at 3 k-points): 1.7 min on 16 vCPUs (AMD EPYC).", "Our DFT code, r²SCAN single point with band energies (12 atoms, 5×5×5 k-mesh, bands at 4 k-points): 11 s on 4 vCPUs (AMD EPYC).", "Our DFT code, r²SCAN DFPT Γ-point phonons, permittivity and Born charges with their ground state (12 atoms, 5×5×5 k-mesh, further k-points of its own for the field's response): 39 s on 16 vCPUs (AMD EPYC).", "pydefect, finite-size charge corrections, 12 runs: 1 to 2 s each on 4 vCPUs, summing to 23 s.", "Our DFT code, HSE06 single point of the perfect supercell for the step to the valence-band top (48 atoms, 1 k-point): 15 s on 16 vCPUs (Intel Xeon).", "Our DFT code, HSE06 single point with band edges for the step to the valence-band top (12 atoms, 125 k-points): 13 s on 16 vCPUs (Intel Xeon).", "Its runs, timed or not, include those on the perfect crystal, and the semilocal search for the defect's structures."]}}